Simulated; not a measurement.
{"formula": "LaPd2As2", "space_group": "I4/mmm", "property": "the elastic constants, and the bulk, shear and Young's moduli, in HSE06", "method": {"name": "small strains in HSE06, starting from the crystal as relaxed in HSE06", "program": "dft", "run_in": "HSE06", "as_run": ["The DFT code strained the relaxed crystal in HSE06. Its stresses are corrected for a coarse k-mesh by runs of r²SCAN. r²SCAN has next to no gap there, so a second coarse mesh checks that correction."], "in_general": "The crystal is relaxed in HSE06, with D3 dispersion if its ground state is in HSE06+D3 or has layers, chains or molecules, and strained slightly along each independent direction, in its magnetic order. Each cell's atoms are relaxed on a coarse k-mesh, and r²SCAN's change of stress on a fine one corrects for that, except in magnetic, correlated or nearly gapless insulators. The moduli are Hill's means at 0 K. The DFT code relaxes the crystal and each strained cell's atoms, and gives the stresses. Our own scripts combine them and fit the constants.", "caveats": ["Those differ slightly, which adds to the error of any difference between the runs, and can by itself fail a check."]}, "structure": {"cell": {"a": 4.352, "c": 10.249}, "sites": [["La", "2a", 0, 0, 0], ["Pd", "4d", 0, 0.5, 0.25], ["As", "4e", 0, 0, 0.3786]], "relaxed_in": "HSE06", "starting_structure": "a calculated one from the Materials Project"}, "values": {"bulk_modulus_in_HSE06_in_GPa": 114, "shear_modulus_in_HSE06_in_GPa": 46, "Young's_modulus_in_HSE06_in_GPa": 123}, "notes_on_the_results": {"notes": ["The DFT code strained the relaxed crystal in HSE06. Its stresses are corrected for a coarse k-mesh by runs of r²SCAN. r²SCAN has next to no gap there, so a second coarse mesh checks that correction.", "Elastic constants in GPa (atoms relaxed under strains of about 2%, x along a and y in the plane of a and b): C₁₁ = 177, C₁₂ = 57.9, C₁₃ = 96.4, C₃₃ = 174, C₄₄ = 60.9, C₆₆ = 30.2.", "A polycrystal, by Hill's mean: bulk modulus 114 GPa, shear modulus 46.4 GPa, Young's modulus 123 GPa, Poisson's ratio 0.32.", "With 243 k-points on the coarse mesh in place of 147, the bulk and shear moduli are 114 and 46.5 GPa, and single strains' stiffnesses move by up to 3%.", "Held at HSE06's lattice and not its own, and with its atoms relaxed, r²SCAN gives a bulk modulus of 117 GPa and a shear modulus of 41.1 GPa."], "on_the_method": {"caveats": ["With 243 k-points on the coarse mesh in place of 147, the bulk and shear moduli are 114 and 46.5 GPa, and single strains' stiffnesses move by up to 3%."]}}, "run_times": {"this_calculation": ["r²SCAN relaxation in a fixed cell for the elastic constants, 5 runs (5 atoms, 16×16×16 k-mesh): from 45 s (3 steps) to 3.9 min (12 steps) on 16 vCPUs, summing to 9.7 min.", "HSE06 relaxation in a fixed cell for the elastic constants, 4 runs (5 atoms, 147 k-points): from 96 s (4 steps) to 2.1 h (6 steps) on 16 vCPUs (AMD EPYC), summing to 2.2 h.", "r²SCAN single point for the elastic constants, 8 runs (5 atoms): from 10 s (147 k-points) to 17 s (243 k-points) on 4 vCPUs (Intel Xeon), summing to 1.9 min.", "r²SCAN single point for the elastic constants, 4 runs (5 atoms, 16×16×16 k-mesh): 14 to 33 s each on 16 vCPUs, summing to 82 s.", "HSE06 single point for the elastic constants, 4 runs (5 atoms, 243 k-points): 72 s to 2.4 min each on 16 vCPUs, summing to 6.8 min.", "Together these used 40 vCPU-hours."]}}